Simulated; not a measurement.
{"material": "HfO2 with Sc on 6.25% of the cation sites and P on 6.25% of the cation sites, stress-free", "series": ["HfO2 with 2 Sc on cation sites and 2 X on cation sites, in a cell of 32 formula units, stress-free: the element X changes", "Fluorite oxides with 2 Sc on cation sites and 2 P on cation sites, in a cell of 32 formula units, stress-free: the host changes", "HfO2 with 2 X on cation sites and 2 P on cation sites, in a cell of 32 formula units, stress-free: the element X changes", "HfO2 with n Sc on cation sites and n P on cation sites, in a cell of 32 formula units, stress-free: the number n changes"], "method": "Plane-wave PAW DFT in our DFT code, with static nuclei, in a neutral periodic cell of 32 formula units, Hf28Sc2P2O64. Structures were searched with the learned potential PET-MAD, which also proposed the steps, and relaxed on r²SCAN+rVV10's forces at the k-point (¼, ¼, ¼). Values in r²SCAN, PBEsol and LDA are each relaxed again in that functional, on its own lattice, and HSE06's are single points on the r²SCAN+rVV10 structures. Energies, gaps and charges are taken on four k-points that include Γ, after a search for lower electronic states, which also tries spin in the main method, and in the others if the gap is narrow. A gap is between the last filled and the first empty level there, a defect's included. The smooth cutoff is centred at 570 eV, or 510 eV in HSE06. The cell's edges are free and its angles held, but for the monoclinic phase's own. The polar phase's long axis is a, its polar and spacer layers alternate along b, and its polar axis is c. Space groups are those of the pure oxides. Each phase was tested for a plateau by relaxing its atoms further, towards 0.001 eV/Å, and then its cell if they moved, and any fall of over 0.5 meV per formula unit was kept. The cations are in one fixed quasi-random arrangement. Coordinations are Hoppe's effective ones, with their weighted bond lengths. The search for the tetragonal phase leans against forms in which Hf and Zr lose their eighth bond, and of two searches for a sevenfold phase, one that keeps it whole is preferred to one that half collapses. Two cells' levels are lined up by the mean electrostatic potential at their O atoms. There is no vibrational, surface or interface energy.", "known_errors": ["The checks against measurements give mean differences, for r²SCAN+rVV10 unless another method is named. Our marks were set beforehand. A value's is in brackets, and changes between compositions or stresses have to be within 50% of their size, with 80% going the right way.", "The polar phase's lattice constants, against measured ones of HfO2 with Ce, Y or Zr and of ZrO2: 0.6% off on 16 values (mark 1%). This met our marks.", "The HSE06 gap, against a film of Hf0.5Zr0.5O2: 6% too high on 1 value (mark 10%). This met our marks.", "The tetragonal phase's energy over the monoclinic's at 0 K, against the heats of that change in hot HfO2 and ZrO2: 28% too high on 2 values (mark 30%); the change is 98% off. This missed our marks.", "Whether the dopants with which one lab found a high remanent polarisation (Y, La, Sr, Ba, Nd, Sm and Er) favour polar over monoclinic HfO2, at 6.25%, more than those with a low one (Al, Ga, In, Mg, Co and Ni): 42 of 42 pairs go the right way. This met our marks. The order within either group wasn't tested.", "Which way HfO2's phases move with more Y, Sr, Ba, Mg or Ce, against experiment: 5 of 6 go the right way. This met our marks. The wrong one is Mg's.", "Other dopants weren't checked, nor the effects of vacancies or strain.", "VASP's r²SCAN+rVV10 differs by 6% on 23 energies (of 36 meV per formula unit on average).", "In undoped crystals, on 33 energies (of 47 meV per formula unit on average), the differences from the RPA are 6% for r²SCAN+rVV10, 33% for r²SCAN, 13% for PBEsol, 35% for LDA and 50% for HSE06.", "A doped cell's stress-free phases are searched twice, the second time harder. So a lower form may remain.", "Another quasi-random arrangement of the dopants changed 84 energies between phases by 24% on average, and 28 meV per formula unit at most."], "doubts": ["Some of these results are doubtful; see the notes after them."], "energy_over_the_polar_phase_meV_per_formula_unit": {"monoclinic (P2₁/c)": {"r²SCAN+rVV10": -57.9, "r²SCAN": -76.4, "PBEsol": -68.9, "LDA": -55.4, "HSE06": -88.2, "methods_agree_on_the_sign": "yes"}, "antipolar orthorhombic (Pbca)": {"r²SCAN+rVV10": 6.1, "r²SCAN": 10.3, "PBEsol": 13.5, "LDA": 13.7, "HSE06": 13.2, "methods_agree_on_the_sign": "yes"}, "tetragonal (P4₂/nmc)": {"r²SCAN+rVV10": -84.7, "r²SCAN": -81.8, "PBEsol": -75.1, "LDA": -80.1, "HSE06": -85.0, "methods_agree_on_the_sign": "yes"}, "non-polar orthorhombic (Pbcn)": {"r²SCAN+rVV10": 52.4, "r²SCAN": 27.4, "PBEsol": 42.7, "HSE06": 12.8, "methods_agree_on_the_sign": "yes among these, but there is no value in LDA"}}, "lowest_of_these": {"r²SCAN+rVV10": "tetragonal", "r²SCAN": "tetragonal", "PBEsol": "tetragonal", "LDA": "tetragonal", "HSE06": "monoclinic"}, "r²SCAN+rVV10_over_the_polar_phase_in_two_other_quasi_random_arrangements_searched_once_meV_per_formula_unit": ["no polar phase was found", {"monoclinic": -36.7, "antipolar": 16.0, "Pbcn": 36.4}], "changes": {"from": "HfO2, stress-free", "the monoclinic (P2₁/c) phase's energy over the polar phase's, in meV per formula unit": {"r²SCAN+rVV10": -13.7, "r²SCAN": -14.7, "PBEsol": -8.1, "LDA": -5.8, "HSE06": -18.9, "methods_agree_on_the_sign": "yes"}, "the antipolar orthorhombic (Pbca) phase's energy over the polar phase's, in meV per formula unit": {"r²SCAN+rVV10": 25.9, "r²SCAN": 26.3, "PBEsol": 30.2, "LDA": 32.3, "HSE06": 26.6, "methods_agree_on_the_sign": "yes"}, "the tetragonal (P4₂/nmc) phase's energy over the polar phase's, in meV per formula unit": {"r²SCAN+rVV10": -166.0, "r²SCAN": -164.5, "PBEsol": -150.4, "LDA": -148.4, "HSE06": -162.2, "methods_agree_on_the_sign": "yes"}, "the non-polar orthorhombic (Pbcn) phase's energy over the polar phase's, in meV per formula unit": {"r²SCAN+rVV10": -13.5, "r²SCAN": 7.0, "PBEsol": -19.9, "HSE06": 16.9, "methods_agree_on_the_sign": "no among these, but there is no value in LDA"}, "the polar phase's gap, in eV": {"r²SCAN+rVV10": -0.23, "r²SCAN": -0.22, "PBEsol": -0.22, "LDA": -0.21, "HSE06": -0.21, "methods_agree_on_the_sign": "yes"}, "the polar phase's last filled and first empty levels, in eV": {"HSE06": [0.14, -0.08]}}, "phases": {"polar orthorhombic (Pca2₁)": {"search": "PET-MAD relaxed 67 starts, of which 46 kept this phase, and r²SCAN+rVV10 refined 4.", "r²SCAN+rVV10": {"a_b_c_A": [5.267, 5.001, 5.042], "volume_per_cation_site_A3": 33.2, "by_element": {"Sc": {"coordination": 6.0, "bond_A": 2.121, "bader_charge_e": 2.13}, "Hf": {"coordination": 6.3, "bond_A": 2.113, "bader_charge_e": 2.73}, "P": {"coordination": 4.4, "bond_A": 1.617, "bader_charge_e": 3.79}, "O": {"coordination": 3.0, "bond_A": 2.046, "bader_charge_e": -1.38}}, "mean_anion_shifts_from_fluorite_A": {"tetragonal_along_a": 0.383, "polar_along_c": 0.213, "antipolar_along_c": 0.268}, "rms_shift_from_the_pure_phase_A": 0.25}, "r²SCAN": {"a_b_c_A": [5.292, 5.013, 5.056]}, "PBEsol": {"a_b_c_A": [5.264, 4.999, 5.039]}, "LDA": {"a_b_c_A": [5.206, 4.955, 4.995]}, "gap_eV": {"r²SCAN+rVV10": 4.75, "r²SCAN": 4.76, "PBEsol": 4.16, "LDA": 4.16, "HSE06": 5.93}}, "monoclinic (P2₁/c)": {"search": "PET-MAD relaxed 67 starts, of which 67 kept this phase, and r²SCAN+rVV10 refined 2.", "r²SCAN+rVV10": {"a_b_c_A": [5.329, 5.132, 5.134], "angles_deg": [90.0, 90.0, 100.2], "volume_per_cation_site_A3": 34.55, "by_element": {"Sc": {"coordination": 5.6, "bond_A": 2.097, "bader_charge_e": 2.12}, "Hf": {"coordination": 6.5, "bond_A": 2.116, "bader_charge_e": 2.72}, "P": {"coordination": 4.0, "bond_A": 1.555, "bader_charge_e": 3.86}, "O": {"coordination": 3.0, "bond_A": 2.043, "bader_charge_e": -1.38}}}, "r²SCAN": {"a_b_c_A": [5.348, 5.151, 5.142], "angles_deg": [90.0, 90.0, 100.2]}, "PBEsol": {"a_b_c_A": [5.325, 5.132, 5.139], "angles_deg": [90.0, 90.0, 100.5]}, "LDA": {"a_b_c_A": [5.27, 5.079, 5.103], "angles_deg": [90.0, 90.0, 100.5]}, "gap_eV": {"r²SCAN+rVV10": 4.4, "r²SCAN": 4.44, "PBEsol": 3.85, "LDA": 3.79, "HSE06": 5.56}, "last_filled_and_first_empty_levels'_shifts_from_the_polar_phase_eV": {"HSE06": [-0.06, -0.43]}}, "antipolar orthorhombic (Pbca)": {"search": "PET-MAD relaxed 51 starts, of which 51 kept this phase, and r²SCAN+rVV10 refined 2.", "r²SCAN+rVV10": {"a_b_c_A": [5.192, 5.015, 5.064], "volume_per_cation_site_A3": 32.96, "by_element": {"Sc": {"coordination": 5.9, "bond_A": 2.128, "bader_charge_e": 2.13}, "Hf": {"coordination": 6.5, "bond_A": 2.123, "bader_charge_e": 2.73}, "P": {"coordination": 4.0, "bond_A": 1.565, "bader_charge_e": 3.83}, "O": {"coordination": 3.1, "bond_A": 2.049, "bader_charge_e": -1.38}}}, "r²SCAN": {"a_b_c_A": [5.206, 5.032, 5.078]}, "PBEsol": {"a_b_c_A": [5.19, 5.014, 5.063]}, "LDA": {"a_b_c_A": [5.145, 4.966, 5.018]}, "gap_eV": {"r²SCAN+rVV10": 4.28, "r²SCAN": 4.31, "PBEsol": 3.73, "LDA": 3.67, "HSE06": 5.45}, "last_filled_and_first_empty_levels'_shifts_from_the_polar_phase_eV": {"HSE06": [0.2, -0.28]}}, "tetragonal (P4₂/nmc)": {"search": "PET-MAD relaxed 91 starts, of which 91 kept this phase, and r²SCAN+rVV10 refined 8.", "r²SCAN+rVV10": {"a_b_c_A": [5.165, 5.067, 5.043], "volume_per_cation_site_A3": 32.99, "by_element": {"Sc": {"coordination": 6.4, "bond_A": 2.156, "bader_charge_e": 2.14}, "Hf": {"coordination": 6.4, "bond_A": 2.121, "bader_charge_e": 2.74}, "P": {"coordination": 4.0, "bond_A": 1.56, "bader_charge_e": 3.87}, "O": {"coordination": 3.0, "bond_A": 2.05, "bader_charge_e": -1.39}}, "rms_shift_from_the_pure_phase_A": 0.34, "share_of_Hf_and_Zr_with_eight_bonds_of_those_that_vacancies_allow": 0.46}, "r²SCAN": {"a_b_c_A": [5.183, 5.08, 5.056]}, "PBEsol": {"a_b_c_A": [5.159, 5.068, 5.044]}, "LDA": {"a_b_c_A": [5.104, 5.026, 5.0]}, "gap_eV": {"r²SCAN+rVV10": 4.92, "r²SCAN": 4.91, "PBEsol": 4.35, "LDA": 4.35, "HSE06": 6.14}, "last_filled_and_first_empty_levels'_shifts_from_the_polar_phase_eV": {"HSE06": [-0.19, 0.02]}}, "non-polar orthorhombic (Pbcn)": {"search": "PET-MAD relaxed 107 starts, of which 107 kept this phase, and r²SCAN+rVV10 refined 11.", "r²SCAN+rVV10": {"a_b_c_A": [5.603, 4.875, 5.125], "volume_per_cation_site_A3": 34.99, "by_element": {"Sc": {"coordination": 5.8, "bond_A": 2.09, "bader_charge_e": 2.14}, "Hf": {"coordination": 5.7, "bond_A": 2.075, "bader_charge_e": 2.73}, "P": {"coordination": 5.7, "bond_A": 1.742, "bader_charge_e": 3.7}, "O": {"coordination": 2.7, "bond_A": 2.024, "bader_charge_e": -1.38}}}, "r²SCAN": {"a_b_c_A": [5.656, 4.868, 5.15]}, "PBEsol": {"a_b_c_A": [5.609, 4.876, 5.124]}, "gap_eV": {"r²SCAN+rVV10": 4.61, "r²SCAN": 4.49, "PBEsol": 3.98, "HSE06": 5.79}, "last_filled_and_first_empty_levels'_shifts_from_the_polar_phase_eV": {"HSE06": [-0.3, -0.44]}}}, "r²SCAN+rVV10_structure_of_the_polar_phase": {"cell_A": [[10.535, 0.0, 0.0], [0.0, 10.002, 0.0], [0.0, 0.0, 10.084]], "fractional_positions": {"Sc": "0.0236 0.0094 0.0023; 0.5204 0.5012 0.5021", "Hf": "0.0210 0.0022 0.5036; 0.9819 0.2349 0.2500; 0.9886 0.2374 0.7450; 0.0193 0.4959 0.0118; 0.0073 0.5039 0.4970; 0.9861 0.7462 0.2606; 0.9817 0.7394 0.7535; 0.2335 0.0066 0.2525; 0.2328 0.0035 0.7572; 0.2657 0.2430 0.9973; 0.2654 0.2393 0.4997; 0.2359 0.5039 0.7420; 0.2608 0.7318 0.0077; 0.2626 0.7135 0.4889; 0.5185 0.0271 0.0085; 0.5089 0.9978 0.4949; 0.4953 0.2609 0.2605; 0.4826 0.2363 0.7461; 0.5086 0.5178 0.9774; 0.4866 0.7464 0.2429; 0.7339 0.0128 0.2484; 0.7428 0.0055 0.7553; 0.7671 0.2520 0.9916; 0.7602 0.2377 0.4974; 0.7285 0.5116 0.2352; 0.7369 0.5046 0.7359; 0.7815 0.7603 0.0049; 0.7624 0.7372 0.4943", "P": "0.2220 0.4833 0.2547; 0.4777 0.7964 0.7808", "O": "0.1391 0.1467 0.1285; 0.1127 0.1410 0.3773; 0.1372 0.1361 0.6249; 0.1221 0.1418 0.8716; 0.0799 0.4075 0.1930; 0.1848 0.4106 0.3991; 0.0760 0.3972 0.6571; 0.1740 0.3994 0.9234; 0.1711 0.6037 0.1464; 0.0999 0.6441 0.3875; 0.1331 0.6459 0.6348; 0.0973 0.6420 0.8948; 0.0769 0.8962 0.1728; 0.1825 0.8996 0.4267; 0.0777 0.9013 0.6763; 0.1873 0.9010 0.9246; 0.3921 0.1346 0.1326; 0.3631 0.0972 0.3805; 0.3835 0.0899 0.6284; 0.3673 0.1031 0.8814; 0.3106 0.3800 0.1813; 0.4265 0.3340 0.4322; 0.3144 0.3259 0.6808; 0.4281 0.3427 0.9209; 0.4138 0.6377 0.0996; 0.3246 0.5890 0.3279; 0.3614 0.5714 0.5933; 0.3403 0.5968 0.8796; 0.3249 0.8555 0.1677; 0.4254 0.8221 0.4289; 0.3484 0.8104 0.7031; 0.4382 0.8532 0.9195; 0.6420 0.1535 0.1257; 0.6080 0.1329 0.3739; 0.6354 0.1227 0.6227; 0.6157 0.1506 0.8753; 0.5656 0.4134 0.1559; 0.6717 0.3831 0.3910; 0.5751 0.3907 0.6680; 0.6778 0.4211 0.9144; 0.6491 0.6427 0.0946; 0.6083 0.6357 0.3547; 0.6513 0.6182 0.5993; 0.5566 0.6707 0.8198; 0.5691 0.9143 0.1760; 0.6729 0.9012 0.4261; 0.5630 0.8929 0.6986; 0.6822 0.9179 0.9353; 0.8842 0.1091 0.1228; 0.8615 0.1057 0.3741; 0.8888 0.1027 0.6238; 0.8629 0.1189 0.8697; 0.8365 0.3590 0.1561; 0.9270 0.3382 0.4212; 0.8231 0.3417 0.6636; 0.9287 0.3531 0.9096; 0.9050 0.6223 0.1200; 0.8564 0.6010 0.3695; 0.8915 0.6046 0.6227; 0.8405 0.6237 0.8662; 0.8207 0.8450 0.1871; 0.9282 0.8428 0.4294; 0.8160 0.8409 0.6715; 0.9312 0.8582 0.9154"}}, "notes_on_the_results": {"doubts": ["The cell that is listed as tetragonal is so only on average. It has distorted with the cell's own period, and only 46% of the Hf and Zr that could have eight bonds keep them. An undistorted tetragonal phase would lie higher.", "In LDA, the Pbcn phase relaxed to a structure nearer to the tetragonal phase. It ended 0.33 Å rms from the pure tetragonal phase, with 0 atoms over 0.7 Å from its sites, and 11% of the way to the antipolar phase."]}, "run_times": ["one phase's search with PET-MAD, and its r²SCAN+rVV10 relaxations in our DFT code, 20 runs (96 atoms): 163 to 2,158 s each on 8 vCPUs (AMD EPYC, Intel Xeon).", "tighter r²SCAN+rVV10 relaxations of the phases in our DFT code, 12 runs (96 atoms): 52 to 210 s each on 8 vCPUs (AMD EPYC, Intel Xeon).", "r²SCAN+rVV10 single points in our DFT code, with a search for lower electronic states and Bader charges (96 atoms): 2,134 s on 8 vCPUs (Intel Xeon).", "the phases, bands and saddle relaxed again in r²SCAN, in our DFT code, with steps from PET-MAD (96 atoms): 6,117 s on 8 vCPUs (Intel Xeon).", "tighter r²SCAN relaxations of the phases in our DFT code (96 atoms): 525 s on 8 vCPUs (Intel Xeon).", "r²SCAN single points in our DFT code, with a search for lower electronic states (96 atoms): 762 s on 8 vCPUs (AMD EPYC).", "the phases, bands and saddle relaxed again in PBEsol, in our DFT code, with steps from PET-MAD (96 atoms): 2,905 s on 8 vCPUs (AMD EPYC).", "tighter PBEsol relaxations of the phases in our DFT code (96 atoms): 312 s on 8 vCPUs (AMD EPYC).", "PBEsol single points in our DFT code, with a search for lower electronic states (96 atoms): 341 s on 8 vCPUs (Intel Xeon).", "the phases, bands and saddle relaxed again in LDA, in our DFT code, with steps from PET-MAD (96 atoms): 4,075 s on 8 vCPUs (AMD EPYC).", "tighter LDA relaxations of the phases in our DFT code (96 atoms): 159 s on 8 vCPUs (AMD EPYC).", "LDA single points in our DFT code, with a search for lower electronic states (96 atoms): 144 s on 8 vCPUs (AMD EPYC).", "HSE06 single points in our DFT code, with a search for lower electronic states, 2 runs (96 atoms): 15 to 80 s each on one H100.", "r²SCAN+rVV10 single points in our DFT code, with a search for lower electronic states (96 atoms): 601 s on 8 vCPUs (Intel Xeon)."]}